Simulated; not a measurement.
{"formula": "Y3O4Br", "space_group": "Cmcm", "property": "point defect", "of": {"defect": "interstitial H"}, "method": {"name": "HSE06 supercell at one k-point, with the atoms held where r²SCAN left them after a search in PBEsol, and corrected for its size", "program": "VASP 6.6.1, with our DFT code for the band gap and the permittivities, and pydefect 0.10.1 for the correction", "known_error": "Hydrogen's levels were 0.09 eV from measured ones on average in eight semiconductors, though in wide gaps it came out deep where a shallow state is also seen."}, "notes": ["Charges from +1 to −1 were calculated, in a supercell of 80 atoms whose images lie 11.6 Å apart. There, at one mean-value k-point, away from Γ, VASP relaxed twelve defect structures with PBEsol, and then, with r²SCAN, the best at each charge that the defect held. A relaxation stops, often at its first step in the second functional, once it is predicted to gain under 4 meV more in the first or 8 meV in the second, and that gain is counted. One that runs out of steps may have up to 50 meV left. The size correction (after Kumagai and Oba) uses a static permittivity of 9.4 to 15.0 by axis.", "Only its likeliest places were calculated, so a lower one may have been missed. Only the nearest neighbours are listed, so longer bonds may be left out.", "The remaining notes are on the crystal's structure and ground state.", "The gap in r²SCAN is typically 20 to 30% too narrow, by our tests."], "caution": "Some of these results are doubtful; see the notes after them.", "values": {"host_band_gap_eV": 5.77, "stable_charges": null, "transition_levels": [{"charges": "+1/-1", "above_valence_band_eV": null, "below_conduction_band_eV": null}]}, "structure": {"cell": {"a": 4.064, "b": 11.721, "c": 11.616}, "sites": [["Y", "4c", 0, 0.3819, 0.25], ["Y", "8f", 0, 0.3141, 0.603], ["O", "4c", 0, 0.5666, 0.25], ["O", "4c", 0, 0.809, 0.25], ["O", "8f", 0, 0.27, 0.0896], ["Br", "4a", 0, 0, 0]], "relaxed_in": "r²SCAN", "starting_structure": "a calculated one from the Materials Project"}, "ground_state": {"method": "r²SCAN", "program": "our DFT code", "energy_above_hull_meV_per_atom": 0, "magnetic_order": "none"}, "notes_on_the_results": {"notes": ["VASP then ran HSE06 on two of the defect's structures and on the perfect cell, with the atoms held. Those are the states that were stable in r²SCAN or might become so, and the hybrid hasn't tested any other charge. The valence-band top is the perfect cell's highest level, moved by r²SCAN's step from its k-point to the true top, and the gap of 5.8 eV is HSE06's by our DFT code.", "As the Fermi level rises through the gap, the defect's charge seems to go from +1 to −1. (+1/−1) isn't settled: at a charge of 0, the search for a trapped electron found only one that has at most a quarter of its orbital on any one atom, and whose depth this method can't give. Such a carrier can still be a small polaron that one atom shares with its neighbours. By r²SCAN or r²SCAN+rVV10, with the self-interaction taken out, most that we examined had over two thirds of their orbital on seven atoms. Whatever that state's energy, the charges +1 and −1 cross 4.03 eV above the valence-band top and 1.74 eV below the conduction-band bottom, so the donor level is at least that deep. The charge of −1 may not be stable at all, since the state at a charge of 0 may lie lower.", "Counting from the valence-band top, the study from r²SCAN's energies, in the same gap, has (+1/−1) unsettled at 3.96 eV.", "At a charge of +1, it has 1 O at 0.99 Å. At a charge of −1, it has 3 Y at 2.30 to 2.58 Å, 2 O at 2.59 to 2.65 Å and 2 Br at 2.72 Å.", "HSE06 often makes so wide a gap too narrow, by a few tenths of an eV or, in the widest, by over 2 eV, so levels may lie further from one edge or both than is given, and one just inside the true gap may be missed."]}, "run_times": {"this_property": ["Our DFT code, r²SCAN single point (16 atoms, 40 k-points): 7 s on 4 vCPUs (Intel Xeon 6975P-C).", "Our DFT code, HSE06 single point with band energies (16 atoms, 24 k-points, bands at 1 k-point): 62 s on 16 vCPUs (AMD EPYC).", "Our DFT code, r²SCAN single point with band energies (16 atoms, 96 k-points, bands at 4 k-points): 12 s on 4 vCPUs (AMD EPYC).", "Our DFT code, r²SCAN DFPT Γ-point phonons, permittivity and Born charges with their ground state (16 atoms, 40 k-points, further k-points of its own for the field's response): 46 s on 16 vCPUs (AMD EPYC).", "pydefect, finite-size charge corrections, 20 runs: 2 to 3 s each on 4 vCPUs (AMD EPYC), summing to 55 s.", "Its runs, timed or not, include those on the perfect crystal, and the semilocal search for the defect's structures."]}}